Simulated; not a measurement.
{"formula": "LiSr4Si4N8F", "space_group": "P4nc", "property": "orbital make-up of the electronic states", "method": {"name": "r²SCAN, with Löwdin's projections of the states", "program": "our DFT code", "known_error": "In our tests on 61 crystals, our DFT code and VASP agreed within 0.05 eV on a centre and 1 point on a share nine times in ten, but another choice of orbitals often changes a share by 10 to 60% of itself, and typically moves a centre by 0.1 eV, or by 0.3 for an early metal's d and 0.7 for a metal's p."}, "notes": ["Our DFT code projects the states on free atoms' orbitals, made orthogonal by Löwdin's method, and our own script averages over energy, so counts and shares are approximate.", "A shell's centre is the mean energy of the middle 80% of its filled states, over all its element's atoms, and its marks are the means around their 10% and 90% points. Its count includes its share of the bonds, so a formally empty shell has one too.", "What a shell has below the lowest energy that is counted, as in the 2s bands of N, O and F, is left out, so its count can be short.", "Energies are from the valence-band top, and states are counted down to −12 eV. A shell may have gaps between its marks, so its centre is a mean and needn't be a level. Weight in a distant band can pull a mark far out, and the centre too.", "The shares of the highest filled and the lowest empty state are means over any states that are degenerate with them. Those within 0.3 eV can differ, since a flatter band nearby can outweigh that state.", "The rest of the states lies in shells that aren't named, such as most elements' outer s, or in no orbital, as between the atoms. Most metals' empty p shells aren't projected on, so their neighbours' counts and shares take in part of that weight.", "The empty d shell of Sr is projected on for the shares, and not for the counts.", "The d shell of Sr is wide enough to take in part of the neighbours' states, so its weight in the filled states can be too high.", "The remaining notes are on the crystal's structure and ground state.", "The gap in r²SCAN is typically 20 to 30% too narrow, by our tests."], "structure": {"cell": {"a": 9.319, "c": 5.5}, "sites": [["Li", "2a", 0, 0, -0.0009], ["Sr", "8c", 0.0561, 0.2667, 0.4102], ["Si", "8c", 0.1196, 0.7702, 0.9077], ["N", "8c", 0.0644, 0.2085, 0.9142], ["N", "8c", 0.1729, 0.675, 0.6568], ["F", "2a", 0, 0, 0.371]], "relaxed_in": "r²SCAN", "starting_structure": "a calculated one from the Materials Cloud three-dimensional crystals database, as copied in the data set Massive Atomic Diversity"}, "values": {"filled_shells": {"Si 3p": {"electrons_per_atom": 1.2, "centre_eV": -5.11, "lower_mark_eV": -7.3, "upper_mark_eV": -2.3}, "N 2p": {"electrons_per_atom": 4.7, "centre_eV": -2.82, "lower_mark_eV": -6.6, "upper_mark_eV": -0.7}, "F 2p": {"electrons_per_atom": 5.8, "centre_eV": -6.03, "lower_mark_eV": -6.1, "upper_mark_eV": -5.7}}, "shares_within_0.3_eV_of_the_valence_band_top_percent": {"N 2p": 91, "Sr 4d": 6, "the rest": 2}, "shares_within_0.3_eV_of_the_conduction_band_bottom_percent": {"Sr 4d": 62, "N 2p": 7, "Si 3p": 5, "the rest": 26}, "shares_of_the_highest_filled_state_percent": {"N 2p": 95, "Sr 4d": 4, "the rest": 2}, "shares_of_the_lowest_empty_state_percent": {"Sr 4d": 74, "Si 3p": 8, "N 2p": 5, "the rest": 12}}, "ground_state": {"method": "r²SCAN", "program": "our DFT code", "energy_above_hull_meV_per_atom": 0, "magnetic_order": "none"}, "run_times": {"this_property": ["Our DFT code, r²SCAN single point with density of states, 2 runs (36 atoms, 45 k-points, 360-point k-mesh for the density of states): 70 to 92 s each on 16 vCPUs (AMD EPYC).", "Of these, the runs added for the analysis of the shells (methods run: r²SCAN) used 19 vCPU-minutes.", "Of these, the runs added for the analysis of the band edges (methods run: r²SCAN) used 25 vCPU-minutes.", "A calculation may also rest on runs that weren't added for it."]}}